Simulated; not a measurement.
{"formula": "Ba2LaFeO5", "space_group": "P2_1/c", "property": "orbital make-up of the electronic states", "method": {"name": "r²SCAN+U (U = 2.5 eV on Fe), with Löwdin's projections of the states", "program": "our DFT code", "known_error": "In our tests on eleven compounds of Cr to Ni, VASP's U, which acts on other orbitals than our DFT code's, gave the d states 1 to 9 points more of the valence edge, in one made the lowest empty state another band's, and moved the d states' centre up by up to 0.4 eV and the anion's p down by up to 0.6 in the five where those were compared, while another choice of orbitals often changes a share by 10 to 60% of itself."}, "notes": ["Our DFT code projects the states on free atoms' orbitals, made orthogonal by Löwdin's method, and our own script averages over energy, so counts and shares are approximate.", "A shell's centre is the mean energy of the middle 80% of its filled states, over all its element's atoms, and its marks are the means around their 10% and 90% points. Its count includes its share of the bonds, so a formally empty shell has one too.", "What a shell has below the lowest energy that is counted, as in the 2s bands of N, O and F, is left out, so its count can be short.", "Energies are from the valence-band top, and states are counted down to −12 eV, or −17 for Ba 5p. A shell may have gaps between its marks, so its centre is a mean and needn't be a level. Weight in a distant band can pull a mark far out, and the centre too.", "The U lowers the filled states of the shell that it acts on and raises the empty ones, so these figures depend on its size.", "The shares of the highest filled and the lowest empty state are means over any states that are degenerate with them. Those within 0.3 eV can differ, since a flatter band nearby can outweigh that state.", "The rest of the states lies in shells that aren't named, such as most elements' outer s, or in no orbital, as between the atoms. Most metals' empty p shells aren't projected on, so their neighbours' counts and shares take in part of that weight.", "The empty d shell of Ba is projected on for the shares, and not for the counts.", "The d shells of Ba and La are wide enough to take in part of the neighbours' states, so their weight in the filled states can be too high.", "The f shell of La is empty in the free atom, so its count is mixed in from other states, and its weight in the filled states depends much on the projection.", "These states are calculated without spin–orbit coupling, which would split Ba 5p.", "The remaining notes are on the crystal's structure and ground state.", "In our tests on oxides, the gap in r²SCAN with a U missed measured ones by 0.5 eV on average, and was about as often too wide as too narrow.", "r²SCAN+U can choose the wrong magnetic order, or give one to a crystal that really has none."], "values": {"filled_shells": {"Ba 5p": {"electrons_per_atom": 5.9, "centre_eV": -11.03, "lower_mark_eV": -11.3, "upper_mark_eV": -10.3}, "La 5d": {"electrons_per_atom": 1.3, "centre_eV": -2.14, "lower_mark_eV": -5.6, "upper_mark_eV": -0.9}, "La 4f": {"electrons_per_atom": 0.3, "centre_eV": -1.17, "lower_mark_eV": -2.9, "upper_mark_eV": -0.3}, "Fe 3d": {"electrons_per_atom": 5.8, "centre_eV": -4.77, "lower_mark_eV": -5.7, "upper_mark_eV": -1.0}, "O 2p": {"electrons_per_atom": 5.1, "centre_eV": -1.65, "lower_mark_eV": -3.4, "upper_mark_eV": -0.5}}, "shares_within_0.3_eV_of_the_valence_band_top_percent": {"O 2p": 77, "Fe 3d": 13, "Ba 5d": 2, "La 4f": 1, "La 5d": 1, "the rest": 5}, "shares_within_0.3_eV_of_the_conduction_band_bottom_percent": {"Fe 3d": 73, "O 2p": 12, "Ba 5d": 6, "La 5d": 4, "La 4f": 2, "the rest": 3}, "shares_of_the_highest_filled_state_percent": {"O 2p": 80, "Fe 3d": 13, "La 4f": 1, "Ba 5d": 1, "La 5d": 1, "the rest": 4}, "shares_of_the_lowest_empty_state_percent": {"Fe 3d": 68, "O 2p": 11, "Ba 5d": 10, "La 5d": 7, "La 4f": 1, "the rest": 3}}, "structure": {"cell": {"a": 7.789, "b": 6.21, "c": 14.976, "beta": 119.14}, "sites": [["Ba", "4e", 0.0997, 0.244, 0.1221], ["Ba", "4e", 0.351, 0.7446, 0.3141], ["La", "4e", 0.1792, 0.2387, 0.8846], ["Fe", "4e", 0.3358, 0.7248, 0.0781], ["O", "4e", 0.0264, 0.5222, 0.7683], ["O", "4e", 0.1281, 0.7134, 0.6067], ["O", "4e", 0.2772, 0.6129, 0.4614], ["O", "4e", 0.3146, 0.0725, 0.5456], ["O", "4e", 0.4122, 0.2188, 0.8105]], "relaxed_in": "r²SCAN+U (U = 2.5 eV on Fe)", "starting_structure": "a guess, made by putting other elements into another crystal's structure, and relaxing or resizing it with learned potentials"}, "ground_state": {"method": "r²SCAN+U", "program": "our DFT code", "energy_above_hull_meV_per_atom": 4, "magnetic_order": "antiferromagnetic"}, "notes_on_the_results": {"notes": ["The highest energy at which Ba 5p holds most of the states is −10.67 eV, and the next band begins 4.90 eV above that."]}, "run_times": {"this_property": ["Our DFT code, r²SCAN+U single point with density of states, 2 runs (36 atoms, 48 k-points, 315-point k-mesh for the density of states, spin-polarised): 8.0 to 16 min each on 16 vCPUs (AMD EPYC).", "Of these, the runs added for the analysis of the shells (methods run: r²SCAN+U) used 4.2 vCPU-hours.", "Of these, the runs added for the analysis of the band edges (methods run: r²SCAN+U) used 2.1 vCPU-hours.", "A calculation may also rest on runs that weren't added for it."]}}